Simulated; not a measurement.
{"series": "AlN with n Zn on cation sites and n Zr on cation sites, in a cell of 48 formula units, as a film at -2% strain", "what_changes": "the number n", "about": "These values are gathered from the members' own records, and the series may have further members that aren't given here. A pair of members is compared in the methods that have both. The methods disagree on it if two put it in opposite orders, each by more than any stated margin, and it's otherwise too close to tell if one is within that margin. Signs are counted likewise. A percentage is null where the mean size is within the margin. Agreement between methods doesn't show that they're right.", "quantities": [{"quantity": "the wurtzite phase's gap, in eV", "methods_and_checks": ["DFT, from structures that the learned potential PET-MAD proposed. Each semilocal functional has its own relaxations, and any other method is a single point on those of r²SCAN+rVV10. A film is a bulk cell, strained from its own composition's stress-free wurtzite phase. The gap counts a defect's level. The nearest checks against measurements follow. The HSE06 gap, against AlScN, AlBN, AlYN and ZnMgO films: 12% off on 13 values (mark 10%); the changes are 39% off; 7 of 8 go the right way. This missed our marks."], "members": [{"member": "n = 0 (Al48N48)", "r²SCAN+rVV10": 5.27, "r²SCAN": 5.27, "PBEsol": 4.45, "LDA": 4.77, "HSE06": 6.02, "G₀W₀@r²SCAN": 6.83}, {"member": "n = 4 (Al40Zn4Zr4N48)", "r²SCAN+rVV10": 2.76, "r²SCAN": 2.78, "PBEsol": 2.39, "LDA": 2.38, "HSE06": 3.57}, {"member": "n = 8 (Al32Zn8Zr8N48)", "r²SCAN+rVV10": 2.1, "r²SCAN": 2.13, "PBEsol": 1.77, "LDA": 1.73, "HSE06": 2.88}], "agreement": {"margin": 0.03, "all methods": {"on_each_member's_sign": {"agree": 3, "disagree": 0}, "on_each_pair's_order": {"agree": 3, "disagree": 0}}, "r²SCAN against r²SCAN+rVV10": {"on_each_member's_sign": {"agree": 3, "disagree": 0}, "on_each_pair's_order": {"agree": 3, "disagree": 0}, "mean_difference": 0.0167, "mean_absolute_difference_as_percent_of_the_mean_size": 0.5, "mean_absolute_difference_in_changes_between_members_as_percent_of_their_mean_size": 0.9}, "PBEsol against r²SCAN+rVV10": {"on_each_member's_sign": {"agree": 3, "disagree": 0}, "on_each_pair's_order": {"agree": 3, "disagree": 0}, "mean_difference": -0.507, "mean_absolute_difference_as_percent_of_the_mean_size": 15.0, "mean_absolute_difference_in_changes_between_members_as_percent_of_their_mean_size": 15.5}, "LDA against r²SCAN+rVV10": {"on_each_member's_sign": {"agree": 3, "disagree": 0}, "on_each_pair's_order": {"agree": 3, "disagree": 0}, "mean_difference": -0.417, "mean_absolute_difference_as_percent_of_the_mean_size": 12.3, "mean_absolute_difference_in_changes_between_members_as_percent_of_their_mean_size": 4.1}, "HSE06 against r²SCAN+rVV10": {"on_each_member's_sign": {"agree": 3, "disagree": 0}, "on_each_pair's_order": {"agree": 3, "disagree": 0}, "mean_difference": 0.78, "mean_absolute_difference_as_percent_of_the_mean_size": 23.1, "mean_absolute_difference_in_changes_between_members_as_percent_of_their_mean_size": 1.9}}}, {"quantity": "the barrier to uniform reversal by the layered hexagonal structure, in meV per formula unit", "methods_and_checks": ["DFT, from structures that the learned potential PET-MAD proposed. Each semilocal functional has its own relaxations, and any other method is a single point on those of r²SCAN+rVV10. A film is a bulk cell, strained from its own composition's stress-free wurtzite phase. A barrier is its top over the starting state, so it leaves out the larger climb from any lower structure on the way. Barriers have no measured values. The nearest checks against measurements follow, for r²SCAN+rVV10. The steepest slope of a uniform reversal's energy against its polarisation, in stress-free cells, against alloy films' coercive fields: 4.0 times as large on 9 values (mark 50%). This missed our marks. In clamped AlScN it's 6 times. Films switch by nuclei and moving walls. That slope's relative changes, against those of coercive fields: the changes are 39% off; 12 of 14 go the right way. This met our marks."], "members": [{"member": "n = 0 (Al48N48)", "r²SCAN+rVV10": 609.6, "r²SCAN": 611.4, "PBEsol": 567.5, "LDA": 583.8, "HSE06": 603.5, "RPA@r²SCAN": 605.1}, {"member": "n = 4 (Al40Zn4Zr4N48)", "r²SCAN+rVV10": 504.9, "r²SCAN": 504.8, "PBEsol": 466.7, "LDA": 481.2, "HSE06": 498.1}, {"member": "n = 8 (Al32Zn8Zr8N48)", "r²SCAN+rVV10": 445.3, "r²SCAN": 445.3, "PBEsol": 408.4, "LDA": 420.7, "HSE06": 441.6}], "agreement": {"margin": 2.0, "all methods": {"on_each_member's_sign": {"agree": 3, "disagree": 0}, "on_each_pair's_order": {"agree": 3, "disagree": 0}}, "r²SCAN against r²SCAN+rVV10": {"on_each_member's_sign": {"agree": 3, "disagree": 0}, "on_each_pair's_order": {"agree": 3, "disagree": 0}, "mean_difference": 0.567, "mean_absolute_difference_as_percent_of_the_mean_size": 0.1, "mean_absolute_difference_in_changes_between_members_as_percent_of_their_mean_size": 1.2}, "PBEsol against r²SCAN+rVV10": {"on_each_member's_sign": {"agree": 3, "disagree": 0}, "on_each_pair's_order": {"agree": 3, "disagree": 0}, "mean_difference": -39.1, "mean_absolute_difference_as_percent_of_the_mean_size": 7.5, "mean_absolute_difference_in_changes_between_members_as_percent_of_their_mean_size": 3.2}, "LDA against r²SCAN+rVV10": {"on_each_member's_sign": {"agree": 3, "disagree": 0}, "on_each_pair's_order": {"agree": 3, "disagree": 0}, "mean_difference": -24.7, "mean_absolute_difference_as_percent_of_the_mean_size": 4.8, "mean_absolute_difference_in_changes_between_members_as_percent_of_their_mean_size": 1.3}, "HSE06 against r²SCAN+rVV10": {"on_each_member's_sign": {"agree": 3, "disagree": 0}, "on_each_pair's_order": {"agree": 3, "disagree": 0}, "mean_difference": -5.53, "mean_absolute_difference_as_percent_of_the_mean_size": 1.1, "mean_absolute_difference_in_changes_between_members_as_percent_of_their_mean_size": 1.9}}}, {"quantity": "the barrier on the lowest free path found, in meV per formula unit", "methods_and_checks": ["DFT, from structures that the learned potential PET-MAD proposed. Each semilocal functional has its own relaxations, and any other method is a single point on those of r²SCAN+rVV10. A film is a bulk cell, strained from its own composition's stress-free wurtzite phase. A barrier is its top over the starting state, so it leaves out the larger climb from any lower structure on the way. On a free path the rows of atoms needn't reverse in step, so its barrier depends on the cell's size. The main method is r²SCAN+rVV10. The other methods have only the saddle that is highest in the main one. Barriers have no measured values. The nearest checks against measurements follow, for r²SCAN+rVV10. The steepest slope of a uniform reversal's energy against its polarisation, in stress-free cells, against alloy films' coercive fields: 4.0 times as large on 9 values (mark 50%). This missed our marks. In clamped AlScN it's 6 times. Films switch by nuclei and moving walls. That slope's relative changes, against those of coercive fields: the changes are 39% off; 12 of 14 go the right way. This met our marks."], "members": [{"member": "n = 0 (Al48N48)", "r²SCAN+rVV10": 106.1, "r²SCAN": 101.7, "PBEsol": 104.1, "LDA": 108.2, "HSE06": 102.7}, {"member": "n = 4 (Al40Zn4Zr4N48)", "r²SCAN+rVV10": 93.1, "r²SCAN": 88.6, "PBEsol": 90.6, "LDA": 94.6, "HSE06": 88.5}, {"member": "n = 8 (Al32Zn8Zr8N48)", "r²SCAN+rVV10": 69.5, "r²SCAN": 65.9, "PBEsol": 68.7, "LDA": 71.7, "HSE06": 65.7}], "agreement": {"margin": 2.0, "all methods": {"on_each_member's_sign": {"agree": 3, "disagree": 0}, "on_each_pair's_order": {"agree": 3, "disagree": 0}}, "r²SCAN against r²SCAN+rVV10": {"on_each_member's_sign": {"agree": 3, "disagree": 0}, "on_each_pair's_order": {"agree": 3, "disagree": 0}, "mean_difference": -4.17, "mean_absolute_difference_as_percent_of_the_mean_size": 4.7, "mean_absolute_difference_in_changes_between_members_as_percent_of_their_mean_size": 2.5}, "PBEsol against r²SCAN+rVV10": {"on_each_member's_sign": {"agree": 3, "disagree": 0}, "on_each_pair's_order": {"agree": 3, "disagree": 0}, "mean_difference": -1.77, "mean_absolute_difference_as_percent_of_the_mean_size": 2.0, "mean_absolute_difference_in_changes_between_members_as_percent_of_their_mean_size": 4.6}, "LDA against r²SCAN+rVV10": {"on_each_member's_sign": {"agree": 3, "disagree": 0}, "on_each_pair's_order": {"agree": 3, "disagree": 0}, "mean_difference": 1.93, "mean_absolute_difference_as_percent_of_the_mean_size": 2.2, "mean_absolute_difference_in_changes_between_members_as_percent_of_their_mean_size": 1.9}, "HSE06 against r²SCAN+rVV10": {"on_each_member's_sign": {"agree": 3, "disagree": 0}, "on_each_pair's_order": {"agree": 3, "disagree": 0}, "mean_difference": -3.93, "mean_absolute_difference_as_percent_of_the_mean_size": 4.4, "mean_absolute_difference_in_changes_between_members_as_percent_of_their_mean_size": 3.3}}}, {"quantity": "the polarisation that reverses by the layered hexagonal structure, in μC/cm²", "methods_and_checks": ["DFT, from structures that the learned potential PET-MAD proposed. Each semilocal functional has its own relaxations, and any other method is a single point on those of r²SCAN+rVV10. A film is a bulk cell, strained from its own composition's stress-free wurtzite phase. The nearest checks against measurements follow, for r²SCAN+rVV10. The polarisation, against the remanent one of AlScN, AlBN, AlYN, AlGdN, GaScN and ZnMgO films: 7% off on 15 values (mark 10%); the changes are 37% off; 6 of 6 go the right way. This met our marks."], "members": [{"member": "n = 0 (Al48N48)", "r²SCAN+rVV10": 144.7, "r²SCAN": 144.4, "PBEsol": 143.8, "LDA": 146.3}, {"member": "n = 4 (Al40Zn4Zr4N48)", "r²SCAN+rVV10": 135.8, "r²SCAN": 135.5, "PBEsol": 135.1, "LDA": 137.2}, {"member": "n = 8 (Al32Zn8Zr8N48)", "r²SCAN+rVV10": 130.3, "r²SCAN": 130.0, "PBEsol": 129.6, "LDA": 131.5}], "agreement": {"margin": 0.3, "all methods": {"on_each_member's_sign": {"agree": 3, "disagree": 0}, "on_each_pair's_order": {"agree": 3, "disagree": 0}}, "r²SCAN against r²SCAN+rVV10": {"on_each_member's_sign": {"agree": 3, "disagree": 0}, "on_each_pair's_order": {"agree": 3, "disagree": 0}, "mean_difference": -0.3, "mean_absolute_difference_as_percent_of_the_mean_size": 0.2, "mean_absolute_difference_in_changes_between_members_as_percent_of_their_mean_size": 0.0}, "PBEsol against r²SCAN+rVV10": {"on_each_member's_sign": {"agree": 3, "disagree": 0}, "on_each_pair's_order": {"agree": 3, "disagree": 0}, "mean_difference": -0.767, "mean_absolute_difference_as_percent_of_the_mean_size": 0.6, "mean_absolute_difference_in_changes_between_members_as_percent_of_their_mean_size": 1.4}, "LDA against r²SCAN+rVV10": {"on_each_member's_sign": {"agree": 3, "disagree": 0}, "on_each_pair's_order": {"agree": 3, "disagree": 0}, "mean_difference": 1.4, "mean_absolute_difference_as_percent_of_the_mean_size": 1.0, "mean_absolute_difference_in_changes_between_members_as_percent_of_their_mean_size": 2.8}}}]}